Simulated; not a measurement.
{"formula": "NH4HCO3", "space_group": "Pccn", "property": "spin–orbit splittings at the band edges", "method": {"name": "r²SCAN with spin–orbit coupling", "program": "dft", "known_error": "In our tests on 11 semiconductors with no atom heavier than tellurium, r²SCAN's split-off energies were typically 5% under the measured ones (in Carrier and Wei, arXiv:cond-mat/0403409), while its gaps are usually too narrow, and its spin splittings have had only one test against measurement (Sakano et al., arXiv:1205.3005)."}, "notes": ["The bands, and so the gap, were made self-consistent with spin–orbit coupling, with no atom moved.", "The crystal has an inversion, which with time reversal keeps every level twofold, so no band's spins are split.", "The remaining notes are on the crystal's structure and ground state.", "In a crystal of molecules, the gap in r²SCAN+rVV10 was typically 35 to 45% narrower than by G₀W₀ in our tests."], "values": {"r²SCAN_gap_without_the_coupling_eV": 5.99, "r²SCAN_gap_with_the_coupling_eV": 5.99, "valence_top_at": "Γ", "conduction_bottom_at": "Γ", "valence_spin_splitting_meV": 0, "valence_spin_splitting_coefficient_α_eV_Å": 0, "conduction_spin_splitting_meV": 0, "conduction_spin_splitting_coefficient_α_eV_Å": 0}, "structure": {"cell": {"a": 6.93, "b": 10.649, "c": 8.657}, "sites": [["C", "8e", 0.0084, 0.2453, 0.1582], ["H", "8e", 0.0259, 0.7296, 0.1212], ["H", "8e", 0.1248, 0.5298, 0.8684], ["H", "8e", 0.1629, 0.5589, 0.4522], ["H", "8e", 0.1892, 0.0696, 0.8402], ["H", "8e", 0.197, 0.0651, 0.5123], ["O", "8e", 0.0165, 0.6923, 0.4709], ["O", "8e", 0.0415, 0.6775, 0.2186], ["O", "8e", 0.0739, 0.1448, 0.6762], ["N", "8e", 0.2424, 0.012, 0.4192]], "relaxed_in": "r²SCAN+rVV10", "starting_structure": "a measured one from the Crystallography Open Database"}, "ground_state": {"method": "r²SCAN+rVV10", "program": "dft", "energy_above_hull_meV_per_atom": 0, "magnetic_order": "none"}, "notes_on_the_results": {"notes": ["Without the coupling, neither edge is a threefold level that lies clear of the other bands, so no split-off energy is given.", "The remaining notes are on the crystal's structure and ground state.", "Its volume ends 6% smaller than in the measured structure from which it began. The calculation leaves out thermal and zero-point expansion."]}, "run_times": {"this_property": ["r²SCAN single point, 2 runs (80 atoms): 9 s (16 k-points) and 11 s (72 k-points) on 16 vCPUs (AMD EPYC).", "r²SCAN single point with band energies, 2 runs (80 atoms, 16 k-points): 10 s (bands at 18 k-points) and 33 s (bands at 38 k-points) on 16 vCPUs.", "r²SCAN+SOC single point with band energies (80 atoms, 16 k-points, with a search for the band edges over many further k-points): 22 s on 16 vCPUs (AMD EPYC).", "Together these used 23 vCPU-minutes."]}}